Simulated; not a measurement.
{"formula": "K2ZnGeS4", "space_group": "I-4", "property": "spin–orbit splittings at the band edges", "method": {"name": "r²SCAN with spin–orbit coupling", "program": "dft", "known_error": "In our tests on 11 semiconductors with no atom heavier than tellurium, r²SCAN's split-off energies were typically 5% under the measured ones (in Carrier and Wei, arXiv:cond-mat/0403409), while its gaps are usually too narrow, and its spin splittings have had only one test against measurement (Sakano et al., arXiv:1205.3005)."}, "notes": ["The bands, and so the gap, were made self-consistent with spin–orbit coupling, with no atom moved.", "The remaining notes are on the crystal's structure and ground state.", "The gap in r²SCAN+rVV10 is typically 20 to 30% too narrow, by our tests."], "structure": {"cell": {"a": 6.957, "c": 8.105}, "sites": [["K", "2a", 0, 0, 0], ["K", "2c", 0, 0.5, 0.25], ["Zn", "2b", 0, 0, 0.5], ["Ge", "2d", 0, 0.5, 0.75], ["S", "8g", 0.1519, 0.2677, 0.6134]], "relaxed_in": "r²SCAN+rVV10", "starting_structure": "a calculated one, made by putting other elements into a structure from the Materials Project or the Crystallography Open Database and relaxing it with the learned potential PET-OMat"}, "values": {"r²SCAN_gap_without_the_coupling_eV": 3.02, "r²SCAN_gap_with_the_coupling_eV": 3.02, "valence_top_at": "Γ", "conduction_bottom_at": "Γ", "valence_spin_splitting_meV": 0, "valence_spin_splitting_coefficient_α_eV_Å": 0.05, "conduction_spin_splitting_meV": 0, "conduction_spin_splitting_coefficient_α_eV_Å": "under 0.05"}, "ground_state": {"method": "r²SCAN+rVV10", "program": "dft", "energy_above_hull_meV_per_atom": 23, "magnetic_order": "none"}, "notes_on_the_results": {"notes": ["Without the coupling, neither edge is a threefold level that lies clear of the other bands, so no split-off energy is given.", "Spins at the valence edge: the band's two branches lie within 1 meV of each other. Near Γ they part by 2αk, with a linear coefficient α of 0.05 eV Å across [0 0 1] and next to nothing along it. The spins turn the opposite way to k as k goes round the point, in Dresselhaus's pattern. Their component along any one axis makes up at most 50% of their squared length, with each direction of k weighted by its splitting squared. Rashba's pattern makes up 0% of the spins' squared length, with the same weights.", "Spins at the conduction edge: the band's two branches lie within 1 meV of each other. Near Γ they have no splitting that is linear in k, or one with a coefficient under 0.05 eV Å. The fit gives about 0.006, which is too small to be resolved here.", "The remaining notes are on the crystal's structure and ground state.", "The crystal's relaxation began in space group C2 with 8 atoms in the primitive cell, and ended within 0.03 Å of the higher symmetry of space group I-4."]}, "run_times": {"this_property": ["r²SCAN single point, 2 runs (8 atoms): 11 s (60 k-points) and 22 s (192 k-points) on 4 vCPUs (Intel Xeon).", "r²SCAN single point with band energies, 2 runs (8 atoms, 60 k-points): 12 s (bands at 5 k-points) and 33 s (bands at 116 k-points) on 4 vCPUs (Intel Xeon).", "r²SCAN+SOC single point with band energies (8 atoms, 60 k-points, with a search for the band edges over many further k-points): 42 s on 16 vCPUs (AMD EPYC).", "Together these used 16 vCPU-minutes."]}}